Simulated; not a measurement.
{"film": "amorphous Ga–Zn oxide (Ga:Zn = 2:1)", "defect": "one added H", "method": "Plane-wave PAW DFT in VASP 6.6.1, with the potentials In_d, Ga_d_GW, Zn, O and H, at 450 eV, in a periodic amorphous cell of about 72 metal atoms, made self-consistent at the one k-point (¼, ¼, ¼). Each run begins with a rough one in PBEsol, which in a charged cell gives a BRMIX warning, as it starts from neutral atoms. Every run is a single point at a structure that r²SCAN relaxed in our DFT code, in a cell that a learned potential had quenched. A defect's structure is a minimum from a search about one site. It needn't be the lowest there, nor its charge the stable one. The cell has one defect for about 100 O, and a uniform background cancels any charge. Its O are matched to the perfect film's by the least movement, which also names any vacant site, and a distance from the defect is from the nearest of that site and its H. r²SCAN and LAK are meta-GGAs, and HSE06 is a screened hybrid. A quadrupole coupling, as NMR sees it, is C_Q = eQV_zz/h, where V_zz is the largest principal value in size of the electric field gradient at the nucleus, with the atoms at rest and no spin. η is that tensor's asymmetry, from 0 to 1, and near 1 the sign of C_Q means little. Q is 2.85783 for ²H, −25.58 for ¹⁷O, 772 for ¹¹⁵In, 107 for ⁷¹Ga and 122 for ⁶⁷Zn, in mb (Pyykkö, Mol. Phys. 116, 1328, 2018), the last good to 8%. The cores are frozen, so their polarisation is left out. The atoms described are any H, any hydroxyl's O, the nearest metal to any H on metal and, where electrons are trapped, the nearby metal or pair of metals whose spheres gain most s electrons in r²SCAN. Beside an H, those must also match the metals that hold the electrons in our DFT code. If that leaves no O or no metal, the most changed one is added, which is that within 4 Å whose 1s level the defect moves most, up or down. In, Ga and Zn count as bonded to O within 2.65, 2.35 and 2.5 Å, and to H within 2.45, 2.2 and 2.25, and H to O within 1.3.", "film's_making": "The film is modelled by 8 cubic, periodic and stoichiometric cells of 168 atoms, with no surface and no hydrogen of their own. A learned potential cooled each from a melt, at 10 K/ps from 1,900 to 700 K, at no pressure. r²SCAN relaxed the cells to zero pressure, though a cube keeps a shear stress of about 1 GPa, and aged them: it put a vacancy (neutral, and +2) or a proton at each O, or a hydride beside each metal atom, relaxed, undid that and relaxed again, and kept any form that was over 0.04 eV lower with no O–O or metal–metal bond. A wider search can still find lower ones. A sputtered or ALD film isn't made so, and its structure may differ.", "known_errors": "Against PySCF's r²SCAN with all electrons in 11 small molecules, the gradients at In, Ga and Zn were on average 10 to 12% too small with the usual potentials, and 2 to 4% with semicore ones, which free the next s and p shells. With either they were about 4% too small at O, and 3% too large at H. In four cells of amorphous InGaZnO₄, semicore potentials raised In's by 10%, Ga's by 9% and Zn's by 4%. No value here is corrected for that. In five defects' cells with the usual potentials, a cutoff of 600 eV or four k-points moved an element's in r²SCAN by under 1% on average. No larger cell was tried, and no second code has repeated a film.", "lab_check": "Against seven measured couplings of Zn, Ga and O in crystalline oxides and hydroxides, r²SCAN's median miss was 20%, which misses our bar of 15%, LAK's 20% and HSE06's 18%. r²SCAN's were 20 to 26% too small at three Ga, 43% at the one Zn, and up to 17% too large at three O. With semicore potentials, which we tried afterwards, its median miss was 18%. We found none at In or H, or in a film.", "series": "Quadrupole couplings: added H atoms in amorphous Ga–Zn oxide (Ga:Zn = 2:1)", "cell": {"name": "cell 3, site 103", "atoms_with_no_defect": "Ga48 Zn24 O96", "side_Å": 12.69, "film's_density_g/cm³": 5.08}, "charge": "+1", "hydrogen_is": "a hydroxyl", "atoms_within_4_Å_of_the_defect_or_described_below,_by_their_numbers_in_this_cell,_xyz_in_Å": "H 168: 0.00 0.00 0.00; O 88: 0.15 -0.98 0.08; O 99: -0.79 1.47 0.22; Ga 11: -1.53 -1.69 -0.12; Ga 43: 0.45 1.77 1.55; Ga 30: 1.79 -1.74 0.72; O 165: 2.12 0.87 1.43; O 117: -0.27 0.47 2.85; O 161: 2.72 -0.86 -0.77; O 141: -2.23 -1.20 -1.78; O 96: -2.57 -1.51 1.34; Ga 33: 3.25 0.74 -0.02; Ga 26: -1.65 2.86 -0.55; O 77: 1.37 -2.10 2.49; O 91: 0.88 2.27 -2.60; O 133: 1.15 3.36 0.42; O 85: -1.03 -3.44 -0.59; O 163: 0.97 -2.24 -2.70; Ga 46: 0.41 -1.04 3.58; Zn 61: -3.51 0.28 -1.39; Ga 47: 1.79 3.24 -1.28; Ga 25: 2.63 -1.49 -2.53; O 155: -2.96 2.11 -1.61", "nuclei": [{"nucleus": "²H of atom 168", "is": "a hydroxyl's H", "neighbours_(and_how_many_O_each_metal_has)": "nearest O at 0.993 and 1.68 Å; its O has Ga at 1.84 Å (4 O), Ga at 1.92 Å (5 O)", "C_Q_MHz": {"r²SCAN": 0.209, "LAK": 0.208, "HSE06": 0.21}, "η": {"r²SCAN": 0.14, "LAK": 0.14, "HSE06": 0.14}}, {"nucleus": "¹⁷O of atom 88", "is": "a hydroxyl's O", "neighbours_(and_how_many_O_each_metal_has)": "Ga at 1.84 Å (4 O), Ga at 1.92 Å (5 O); H at 0.993 Å", "from_the_defect_Å": 0.99, "in_the_perfect_film": "Ga at 1.82 Å (4 O), Ga at 1.87 Å (5 O), Ga at 1.92 Å (4 O)", "moved_from_there_Å": 0.3, "in_the_perfect_film_in_r²SCAN": {"C_Q_MHz": 5.63, "η": 0.33}, "C_Q_MHz": {"r²SCAN": 7.75, "LAK": 7.48, "HSE06": 7.9}, "η": {"r²SCAN": 0.42, "LAK": 0.51, "HSE06": 0.4}}, {"nucleus": "⁷¹Ga of atom 11", "is": "the most changed metal within 4 Å", "neighbours": "O at 1.80, 1.84, 1.87 and 1.88 Å; nearest metal Ga at 2.93 Å", "from_the_defect_Å": 2.28, "in_the_perfect_film": "O at 1.81, 1.82, 1.87 and 1.87 Å; nearest metal Zn at 2.86 Å", "moved_from_there_Å": 0.23, "in_the_perfect_film_in_r²SCAN": {"C_Q_MHz": 14.3, "η": 0.19}, "C_Q_MHz": {"r²SCAN": -16.9, "LAK": -17.1, "HSE06": -17.7}, "η": {"r²SCAN": 0.83, "LAK": 0.82, "HSE06": 0.81}}], "other_atoms_within_4_Å": {"columns": "the atom (and its neighbours), its distance from the defect in Å, C_Q in MHz in the perfect film in r²SCAN, the same here in r²SCAN, LAK and HSE06, and η here in r²SCAN", "rows": ["O 99 (Ga2, was Ga2Zn) 1.68 5.14 -4.94 -4.60 -5.17 0.84", "Ga 43 (5 O, was 4 O) 2.40 21.2 -10.8 -10.9 -11.3 0.55", "Ga 30 (5 O) 2.60 19.3 18.4 18.5 18.9 0.88", "O 165 (Ga2Zn) 2.71 5.23 -4.08 -3.87 -4.25 0.99", "O 117 (Ga2Zn) 2.90 5.80 6.00 5.61 6.16 0.50", "O 161 (Ga3, was Ga3Zn) 2.96 5.02 5.32 5.02 5.50 0.54", "O 141 (GaZn3) 3.09 -3.78 -3.68 -3.50 -3.78 0.25", "O 96 (Ga2Zn, was Ga2) 3.27 -6.52 -6.34 -5.97 -6.60 0.69", "Ga 33 (4 O) 3.33 5.5 -6.5 -6.4 -7.0 0.16", "Ga 26 (4 O, was 5 O) 3.35 -17.4 -19.6 -19.7 -20.5 0.95", "O 77 (Ga2Zn) 3.53 4.39 4.65 4.29 4.84 0.73", "O 91 (Ga2Zn) 3.56 3.57 4.12 3.78 4.28 0.08", "O 133 (Ga2Zn) 3.57 5.72 5.13 4.77 5.29 0.38", "O 85 (Ga3) 3.64 4.99 4.89 4.55 5.09 0.66", "O 163 (Ga3) 3.64 -4.12 4.26 3.95 4.42 0.93", "Ga 46 (4 O) 3.76 -12.9 -16.6 -16.7 -17.5 0.99", "Zn 61 (4 O) 3.78 -30.0 44.1 44.6 44.4 0.47", "Ga 47 (4 O) 3.92 17.2 18.6 18.6 19.5 0.84", "Ga 25 (4 O) 3.94 -12.3 -12.9 -12.9 -13.3 0.26", "O 155 (Ga2Zn) 3.97 -5.00 4.78 4.41 4.97 0.89"]}, "run_times": ["r²SCAN ground state, with core levels and field gradients, in VASP, 2 runs (168 to 169 atoms): 463 to 660 s each on 16 vCPUs (Intel Xeon).", "LAK ground state, with core levels and field gradients, in VASP (169 atoms): 438 s on 16 vCPUs (Intel Xeon).", "HSE06 ground state, with core levels and field gradients, in VASP (169 atoms): 3,199 s on 16 vCPUs (AMD EPYC)."]}